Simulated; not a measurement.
{"formula": "BaAuSn2Ge", "space_group": "I4mm", "property": "Mössbauer parameters", "of": {"nucleus": "119Sn"}, "method": {"name": "r²SCAN", "program": "dft", "known_error": "In our tests its isomer shifts missed 27 measured ones by 0.12 mm/s on average, and its splittings were typically a quarter off, and too large for tin(II)."}, "notes": ["The parameters are for atoms at rest. Velocities are for the γ ray of 23.87 keV. The splitting has the sign of eQVzz, for the excited level's tabulated quadrupole moment Q of −132 mb (Stone, IAEA, INDC(NDS)-0833, 2021).", "The isomer shift is against CaSnO₃ or SnO₂, from the density at the nucleus by a straight line that is fitted to the measured shifts of 27 sites. How well it ranks similar crystals hasn't been tested.", "Spin–orbit coupling is left out, which can move the gradients at and beside Au and Sn. In our tests it moved some heavy elements' by next to nothing, and Bi's in Bi₂Se₃ by over half.", "Where the asymmetry is near 1, the signs and Vzz's axis say little."], "values": {"sites": {"Sn": {"isomer_shift_mm_per_s": 2.34, "quadrupole_splitting_mm_per_s": 1.22, "Vzz_1e21_V_per_m2": -13.3, "asymmetry": 0.83, "Vzz_axis": "along c"}}}, "structure": {"cell": {"a": 4.928, "c": 10.888}, "sites": [["Ba", "2a", 0, 0, 0], ["Au", "2a", 0, 0, 0.3671], ["Sn", "4b", 0, 0.5, 0.2439], ["Ge", "2a", 0, 0, 0.6036]], "relaxed_in": "r²SCAN", "starting_structure": "a calculated one from the Open Quantum Materials Database"}, "ground_state": {"method": "r²SCAN", "program": "dft", "energy_above_hull_meV_per_atom": 22, "magnetic_order": "none"}, "notes_on_the_results": {"notes": ["By Löwdin's projections, Sn's valence shell holds 1.51 s and 2.61 p electrons, of which the p orbital along the axis of Vzz holds 0.98 electrons, and the two across it 0.81 each on average. These counts move charge from anions to cations, so they compare only between sites with like neighbours, and to about 0.03 electron. In our tests an imbalance of under 0.2 electron followed the gradient poorly. In a few test crystals an s electron was worth about +3.6 mm/s of shift, and a p electron −0.4."]}, "run_times": {"this_property": ["r²SCAN single point with electric field gradients, 2 runs (5 atoms): 34 s (1,600 k-points) and 45 s (3,200 k-points) on 4 vCPUs (AMD EPYC).", "r²SCAN single point (5 atoms, 800 k-points): 26 s on 4 vCPUs (AMD EPYC).", "Together these used 7.0 vCPU-minutes."]}}